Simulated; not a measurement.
{"formula": "VWCr2", "space_group": "Fm-3m", "property": "optical response and colour of a metal", "method": {"name": "r²SCAN", "program": "dft", "known_error": "In our tests on 21 metals, its reflectance near 633 nm missed the measured one by 4 percentage points in the median, but by 19 to 28 in copper, TiN and AuAl₂, and in an earlier test by 38 in VN."}, "notes": ["The spectrum is that of independent particles, without local fields or spin–orbit coupling. The free electrons' damping isn't calculated, but taken as 0.1 eV. The transitions between bands are smeared by 0.1 eV, and their lifetimes, which would smooth peaks and dips, are left out.", "A reflectance is a flat surface's at normal incidence, and the colour is that of its mirror reflection in daylight. They and ε are means over polarisations. The film is free-standing and has that mean ε, and the sunlight is AM1.5G. The sphere is far smaller than the wavelength, and a value for a range is a mean over photon energy.", "These are the figures of the magnetic order that is given, and can change much with that order. The plasma energy and colour can be far off if the moments are false.", "The lowest plasmon is taken as the first energy at which ε₁ rises through zero with an ε₂ under 2, or under 5 if that zero is sharp. The strongest peak of energy loss can lie far higher. Over 8 eV ε₁ often grazes zero, so the plasmon can be many eV wide, and another zero could have counted. Its energy hasn't been tested against measurement.", "The remaining notes are on the crystal's structure and ground state.", "r²SCAN puts the magnetic metals Cr, Fe and Co too low in energy beside many of their compounds, so one that has been made can seem unstable, most of all where that element is among its competing phases.", "r²SCAN can give a metal moments that are too large, or that the real one lacks, and can choose the wrong order."], "structure": {"cell": {"a": 5.951}, "sites": [["V", "4a", 0, 0, 0], ["W", "4b", 0.5, 0.5, 0.5], ["Cr", "8c", 0.25, 0.25, 0.25]], "relaxed_in": "r²SCAN", "starting_structure": "a calculated one from the Alexandria database"}, "values": {"unscreened_plasma_energy_of_free_electrons_eV": 5.82, "lowest_plasmon_eV": 11.02, "interband_onset_eV": null, "reflectance_percent": {"450 nm": 57, "550 nm": 60, "633 nm": 57, "650 nm": 57}, "permittivity_at_633_nm": {"ε1": 17, "ε2": 34}, "interband_ε2": {"0.5 eV": 33, "0.75 eV": 22, "1 eV": 20, "1.25 eV": 22, "1.5 eV": 21, "2 eV": 34, "3 eV": 28, "5 eV": 16}, "colour_CIELAB": {"L*": 82, "a*": -2, "b*": 2, "C*": 2}, "sunlight_absorbed_by_an_opaque_piece_percent": 41, "daylight_through_a_10_nm_film_percent": 11, "absorption_of_a_small_sphere_in_water_um2_per_um3": {"400 to 700 nm": 7.6, "700 to 1350 nm": 4.5}, "mean_interband_ε2_from_800_to_2500_nm": 22}, "ground_state": {"method": "r²SCAN", "program": "dft", "energy_above_hull_meV_per_atom": 91, "magnetic_order": "ferrimagnetic"}, "notes_on_the_results": {"notes": ["The mean ε₁ first rises through zero at 1.08 eV, but with an ε₂ of 24 that is too damped to count as a plasmon. The lowest zero that is sharp, or has little loss, is the plasmon at 11.02 eV.", "Up to 8 eV, the mean ε₂ of the transitions between bands has a local peak of 37 at 2.2 eV. It is already over 1 at 0.3 eV, the lowest energy that is looked at, so no onset is given. A clear window, in which it stays under 1 just above the plasmon, is looked for only where the plasmon lies under 5 eV.", "Between 0.5 and 5 eV, a small sphere of it in water absorbs with its most prominent peak at 1.40 eV, where its cross-section for each volume is 5.0 μm² per μm³ and ε is 9.2 + 23i. By 5 eV that cross-section has risen further, to 25. The sphere's plasmon needs ε₁ near −3.5 and a small ε₂."]}, "run_times": {"this_property": ["r²SCAN single point with independent-particle optics (4 atoms, 16×16×16 k-mesh, 66 bands, k·p interpolation between the k-points, spin-polarised): 56 s on 4 vCPUs (AMD EPYC)."]}}